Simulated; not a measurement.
{"formula": "Ca2CeThN4", "space_group": "P2/m", "property": "refractive index and optical absorption", "method": {"name": "r²SCAN by independent particles, moved to HSE06's gap, without excitons, local fields, phonons or spin–orbit coupling", "program": "dft", "known_error": "In our tests on 54 crystals with direct gaps over 1.2 eV, it missed the refractive index measured below the gap by 3% on average, while Abbe numbers were about a quarter too high, and absorption near the edge was often only half the measured."}, "notes": ["r²SCAN misplaces the f levels of Ce, so the transitions from or to them are unreliable.", "The onsets share the error of HSE06's gap. In our three tests on gaps that end in an empty f level, HSE06 without spin–orbit coupling lay 0 to 1.1 eV above the measured optical gap.", "Coordinates of k are in the reciprocal axes of the conventional cell.", "The remaining notes are on the crystal's structure and ground state.", "The gap in r²SCAN is typically 20 to 30% too narrow, by our tests.", "With spin–orbit coupling a gap in r²SCAN is usually too narrow, so it needn't be nearer the real one than the gap without."], "caution": "Some of these results are doubtful; see the notes after them.", "structure": {"cell": {"a": 6.116, "b": 3.617, "c": 6.26, "beta": 109.93}, "sites": [["Ca", "1a", 0, 0, 0], ["Ca", "1f", 0, 0.5, 0.5], ["Ce", "1e", 0.5, 0.5, 0], ["Th", "1g", 0.5, 0, 0.5], ["N", "2m", 0.2773, 0, 0.7627], ["N", "2n", 0.2756, 0.5, 0.2546]], "relaxed_in": "r²SCAN", "starting_structure": "a calculated one from the Alexandria database"}, "values": {"refractive_index_at_long_wavelengths": 2.66, "electronic_permittivity": 7.07, "refractive_index_at_589_nm": 3.1, "refractive_index_at_589_nm_by_polarisation": {"perpendicular to the bc plane": 2.82, "along b": 3.21, "along c": 3.25}, "birefringence_at_long_wavelengths": 0.227, "birefringence_at_589_nm": 0.428, "abbe_number": null, "onset_of_direct_absorption_at_1_per_μm_eV": 2.21, "onset_above_band_gap_eV": 0.01, "onset_of_direct_absorption_at_10_per_μm_eV": 2.49, "direct_absorption_at_589_nm_per_μm": 0, "efficiency_of_an_ideal_solar_cell_0.5_μm_thick_by_direct_absorption_percent": 18.1}, "ground_state": {"method": "r²SCAN", "program": "dft", "energy_above_hull_meV_per_atom": 12, "magnetic_order": "none"}, "notes_on_the_results": {"notes": ["Every transition is moved up by 0.59 eV, which makes the least direct gap 2.20 eV, as in HSE06. That is also its band gap.", "The transition across r²SCAN's least direct gap, at the zone-boundary point k = (0.5, 0.5, −0.5), is weak: its Kane energy 2|p|²/m is 0.39 eV, as a mean over polarisations. The first transition at that point whose mean Kane energy is 1 eV or more lies 0.57 eV higher.", "Some polarisation reaches 1 per μm at 2.20 eV, and at 2.32 eV all of them do, a spread of 0.12 eV. The first polarisation lies at 4° from c and the last nearly perpendicular to the bc plane, 86° apart.", "Up to 9 eV, the mean ε₂, smoothed by 0.1 eV, has peaks of 6.7 at 2.9 eV and 6.2 at 4.3 eV.", "The mean index rises by 0.6174 from 656 to 486 nm, for an Abbe number of 3.4, which doesn't count, since the crystal absorbs at or near those wavelengths.", "Sunlight (AM1.5G) offers 10.7 mA/cm² above the band gap of 2.20 eV, of which a film 500 nm thick on a mirror, with no reflection at its front, absorbs 10.4. With only the radiative loss of a perfect absorber with that gap, a film's efficiency would be 18.1%.", "Spin–orbit coupling, which is left out, narrows the least direct gap by 0.25 eV, and may move the onsets by as much. The absorption at 589 nm could then be much stronger."]}, "run_times": {"this_property": ["HSE06 single point with band energies (8 atoms, 128 k-points, bands at 2 k-points): 59 s on 16 vCPUs (Intel Xeon).", "r²SCAN single point with independent-particle optics (8 atoms, 120 k-points, 60-point k-mesh for the optics, 94 bands, k·p interpolation between the k-points): 53 s on 4 vCPUs (Intel Xeon).", "r²SCAN single point with independent-particle optics (8 atoms, 120 k-points, 1 k-point for the optics, 47 empty bands): 21 s on 4 vCPUs (Intel Xeon).", "Together these used 21 vCPU-minutes."]}}